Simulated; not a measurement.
{"formula": "GaAl2P3", "space_group": "Cc", "property": "point defect", "of": {"defect": "Gd on Ga's site"}, "method": {"name": "r²SCAN supercell at one k-point, searched from several starting structures in PBEsol, corrected for its size, and set against HSE06's band edges, with the 4f electrons of Gd held in the core, as many as Gd³⁺ has, but put in the valence for a final correction to the energy", "program": "VASP 6.6.1, with our DFT code for the band edges and the permittivity, and pydefect 0.10.1 for the correction", "known_error": "This sort of defect wasn't checked systematically, but donors' levels deeper than 0.1 eV were 0.4 eV from measured ones on average, and anion vacancies' 0.6 eV; any level at which the 4f shell of Gd gains or loses an electron is missing, and so is any charge that needs one; formation energies were 0.5 eV off for Schottky and Frenkel pairs, nearly all in halides, and a like calculation of neutral oxygen vacancies was 0.8 eV off. The correction for Gd's 4f electrons hasn't been checked against measurement."}, "notes": ["The remaining notes are on the crystal's structure and ground state.", "The gap in r²SCAN is typically 20 to 30% too narrow, by our tests."], "caution": "Some of these results are doubtful; see the notes after them.", "structure": {"cell": {"a": 6.702, "b": 11.606, "c": 6.701, "beta": 109.48}, "sites": [["Ga", "4a", 0, 0.083, 0], ["Al", "4a", 0.0002, 0.2499, 0.5001], ["Al", "4a", 0.4996, 0.0834, 0.5], ["P", "4a", 0.3749, 0.4168, 0.1252], ["P", "4a", 0.3752, 0.2503, 0.6251], ["P", "4a", 0.3749, 0.0834, 0.125]], "relaxed_in": "r²SCAN", "starting_structure": "a calculated one from the Alexandria database"}, "values": {"host_band_gap_eV": 2.29, "stable_charges": [0], "transition_levels": [], "formation_energy_with_fermi_level_at_valence_band_top_eV": {"0": 2.49, "-1": null, "-2": null}, "formation_energy_with_fermi_level_in_mid_gap_eV": 2.49, "growth_for_these_energies": {"favours_the_defect": "most", "chemical_potentials_from_elements_at_0_K_eV": {"Gd": -2.53, "Ga": 0.0}, "in_equilibrium_with": ["solid GaP from the Materials Project", "solid GdP from the Materials Project"]}}, "ground_state": {"method": "r²SCAN", "program": "our DFT code", "energy_above_hull_meV_per_atom": 3, "magnetic_order": "none"}, "notes_on_the_results": {"notes": ["Charges from +2 to −4 were calculated, in a supercell of 48 atoms whose images lie 10.2 Å apart. There, at one mean-value k-point, away from Γ, VASP relaxed 26 defect structures with PBEsol, and then, with r²SCAN, the best at each charge that the defect held. A relaxation stops, often at its first step in the second functional, once it is predicted to gain under 4 meV more in the first or 8 meV in the second, and that gain is counted. One that runs out of steps may have up to 50 meV left. The size correction (after Kumagai and Oba) uses a static permittivity of 10.1.", "Aligned by the mean electrostatic potential, HSE06's valence-band top lies 0.30 eV below r²SCAN's, and its conduction-band bottom 0.07 eV above r²SCAN's, whose gap is 1.93 eV with the supercell's settings. Unless it is said below, a deep level stays put while those edges move, so its depth changes by that edge's shift.", "The defect is neutral at every Fermi level, with no level in the gap. No negative state was found to be stable in the gap (though the crossing (0/−1) lies only 0.29 eV inside the conduction band).", "At a charge of 0, it has 4 P at 2.66 to 2.69 Å, where Ga had 4 P at 2.37 Å.", "These energies put the crystal 3 meV per atom above its competing phases of other formulas, which is within the functional's error, so it is taken as level with them, which narrows the chemical potentials' range or fixes them.", "The 4f electrons of Gd are held in the core, so any band edge, level or trapping that they would bring is left out. But the competing phases have those electrons in the valence. So VASP repeated the finished supercell that way at a charge of 0, with the atoms held and seven more unpaired electrons, and likewise the ferromagnetic metal. That moved the formation energy by +0.21 eV at 0, which the energies here include. The change at 0 is taken to hold at a charge of +2 too, where Gd's own state is much the same. The change wasn't calculated at charges of −1, −2, −3 and −4, where Gd's share of the defect's electrons, or of their spin, may differ. An energy or a crossing that is quoted there borrows another charge's change. That matters most where Gd has an unpaired electron, which may gain a few tenths of an eV by aligning with the 4f spin. Each charge's spin and structure were chosen with the 4f electrons still in the core.", "With the Fermi level at the valence-band top, the formation energy is 3.94 eV at a charge of +2, roughly 5.07 eV at −1, roughly 7.95 eV at −2, roughly 11.24 eV at −3 and roughly 14.82 eV at −4. By these runs those charges are never stable, and in a larger cell the defect may not keep them.", "At a charge of −1 and −2, where it isn't stable, the last carriers may be the band's own, which only so small a cell holds near the defect. An electron that might trap itself beside it wasn't sought. Only the nearest neighbours are listed, so longer bonds may be left out."]}, "run_times": {"this_property": ["Our DFT code, r²SCAN single point (12 atoms, 36 k-points): 8 s on 4 vCPUs (AMD EPYC).", "Our DFT code, HSE06 single point with band energies (12 atoms, 36 k-points, bands at 2 k-points): 63 s on 16 vCPUs (AMD EPYC).", "Our DFT code, r²SCAN single point with band energies (12 atoms, 84 k-points, bands at 4 k-points): 11 s on 4 vCPUs (AMD EPYC).", "Our DFT code, r²SCAN DFPT Γ-point phonons, permittivity and Born charges with their ground state (12 atoms, 4×4×4 k-mesh, 6×6×6 k-mesh for the density and further k-points of its own for the field's response): 83 s on 16 vCPUs (AMD EPYC).", "pydefect, finite-size charge corrections, 30 runs: 2 to 3 s each on 4 vCPUs, summing to 67 s.", "Its runs, timed or not, include those on the perfect crystal, and any on an element, but not those behind its hull of competing phases."]}}